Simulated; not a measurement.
{"formula": "NaCaTlSn", "space_group": "F-43m", "property": "relaxed structure and formation energy", "method": {"name": "r²SCAN", "program": "dft", "known_error": "On alloys and other crystals with few anions or none in our tests, it missed measured formation enthalpies by 0.05 eV per atom and volumes by 1.5% on average. Its competing phases and elements may have used any of our builds. Put on one zero, their energies agreed within 0.13 meV per atom in nine of ten, but about one magnetic run in fifty ended in another state."}, "notes": ["A learned potential took the relaxation's first steps, and DFT finished it. No distortion of lower symmetry was looked for, except any that an order of spins or orbitals brings, so the crystal may be unstable against one.", "The values with spin–orbit coupling rest on a further run, with no atom moved. All the others leave it out. The states at the Fermi level that it has with the coupling are averaged over about 0.1 eV.", "The hull is built from a list of measured and predicted phases of these elements, in the same method. Most of those were relaxed by a learned potential and then loosely by DFT, which in a few left the potential's cell as it was.", "Without spin–orbit coupling, which lowers free atoms of Tl, Pb, Bi and Po, the cohesive energy is too high.", "The formation energy is relative to bcc Na, fcc Ca, hcp Tl and grey Sn.", "Our list of phases has no other structure of this formula, so none was compared.", "With spin–orbit coupling a gap in r²SCAN is usually too narrow, so it needn't be nearer the real one than the gap without."], "caution": "Some of these results are doubtful; see the notes after them.", "values": {"formation_energy_eV_per_atom": -0.427, "energy_above_hull_meV_per_atom": 30, "cohesive_energy_eV_per_atom": 2.55, "band_gap_eV": 0.23, "gap_is_direct": false, "least_direct_gap_eV": 0.41, "density_g_per_cm3": 5.78, "volume_Å3_per_atom": 27.73, "magnetic_order": "none", "formation_energy_with_spin_orbit_eV_per_atom": -0.437, "band_gap_with_spin_orbit_eV": 0.0, "states_at_fermi_level_with_spin_orbit_per_eV_per_atom": 0.03, "dimensions_of_bonding": 3, "is_polar": false, "nearest_neighbours_Å": {"Ca–Tl": 3.3, "Na–Sn": 3.3, "Na–Tl": 3.3}, "neighbours": {"Na": "4 Tl at 3.30 Å, 4 Sn at 3.30 Å and 6 Ca at 3.81 Å", "Ca": "4 Tl at 3.30 Å, 4 Sn at 3.30 Å and 6 Na at 3.81 Å", "Tl": "4 Na at 3.30 Å and 4 Ca at 3.30 Å", "Sn": "4 Na at 3.30 Å and 4 Ca at 3.30 Å"}, "shortest_distances_of_other_pairs_Å": {"Tl–Sn": 3.81}, "lowest_mixture_of_other_formulas": [{"formula": "CaSn", "space_group": "Cmcm", "share_of_atoms": 0.5, "formation_energy_eV_per_atom": -0.75, "structure_is_from": "the Materials Project"}, {"formula": "NaTl", "space_group": "Fd-3m", "share_of_atoms": 0.5, "formation_energy_eV_per_atom": -0.165, "structure_is_from": "the Materials Project"}], "energy_above_that_mixture_meV_per_atom": 30}, "structure": {"cell": {"a": 7.627}, "sites": [["Na", "4a", 0, 0, 0], ["Ca", "4b", 0.5, 0.5, 0.5], ["Tl", "4c", 0.25, 0.25, 0.25], ["Sn", "4d", 0.75, 0.75, 0.75]], "relaxed_in": "r²SCAN", "before_relaxation": {"source": "a calculated one from the Alexandria database", "space_group": "F-43m", "cell": {"a": 7.676}, "sites": [["Na", "4a", 0, 0, 0], ["Ca", "4b", 0.5, 0.5, 0.5], ["Tl", "4c", 0.25, 0.25, 0.25], ["Sn", "4d", 0.75, 0.75, 0.75]]}}, "notes_on_the_results": {"notes": ["With a gap as narrow as this crystal's, r²SCAN can put the wrong valley lowest, as it does in Ge.", "No moments survive from a start with parallel spins.", "The band gap is indirect, from a point near k = (0.35, 0.35, 0) to a point near k = (0.44, 0.44, 0). At their nearest, the two edges' k-points lie 0.11 Å⁻¹ apart. The least direct gap lies at a point near k = (0.39, 0.39, 0). Here k is in the reciprocal axes of the conventional cell.", "With spin–orbit coupling it has no gap, as the valence and conduction bands overlap by at least 0.11 eV.", "In r²SCAN, a gap as narrow as this crystal's is often half the real one, or less."]}, "run_times": {"relaxation_and_ground_state": ["The learned potential PET-MAD, first guess at the structure, which DFT may not use (4 atoms): 10 s on 4 vCPUs (AMD EPYC).", "r²SCAN single point, 5 runs (4 atoms): from 4 s (5×5×5 k-mesh, spin-polarised) to 7 s (7×7×7 k-mesh) on 4 vCPUs, summing to 25 s.", "r²SCAN relaxation (4 atoms, 6×6×6 k-mesh, 4 steps): 10 s on 4 vCPUs (Intel Xeon).", "r²SCAN single point with band energies, 6 runs (4 atoms, 6×6×6 k-mesh): from 7 s (bands at 12 k-points) to 13 s (bands at 43 k-points) on 4 vCPUs (Intel Xeon), summing to 55 s.", "r²SCAN+SOC single point with band energies (4 atoms, 5×5×5 k-mesh, bands at 10 k-points): 11 s on 4 vCPUs (Intel Xeon).", "r²SCAN+SOC single point with density of states (4 atoms, 11×11×11 k-mesh): 7 s on 16 vCPUs (AMD EPYC).", "Together these used 9.3 vCPU-minutes."]}}